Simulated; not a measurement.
{"formula": "SrFe2(SeO3)4", "space_group": "P2/m", "property": "magnetic ordering temperature, exchange couplings and magnons", "method": {"name": "r²SCAN+U (U = 2.5 eV on Fe) fit to collinear orders' energies, with a classical Monte Carlo", "program": "The DFT code and UppASD 6.0.2", "known_error": "On oxides and fluorides with a U it was mostly too low, and came within a quarter of the measured ordering temperature for 7 of 9 in our first test but only 1 of 11 in a second, where it gave 0.1 to 2 times the measured one, and it was far too high for a ferromagnetic iodide."}, "notes": ["These values belong to the calculated collinear order, which may well not be the real one, and another order would have others.", "The couplings are from the energies of collinear orders, with the relaxed crystal held. 25 runs were made, in cells of up to 38 atoms. The k-meshes have 24 to 48 points.", "The Curie–Weiss temperature is much rougher than an ordering temperature, and can have the wrong sign where couplings compete.", "A coupling's neighbours are the number of such pairs that an atom of its first site has, on average.", "With the same couplings, quantum spins S would have mean-field and Curie–Weiss temperatures (S + 1)/S times as large as these classical ones.", "With a U the couplings and magnons may still be too strong. Classical spins order too low, which can hide that in the temperature.", "An element's sites are numbered as they come in the structure.", "The remaining notes are on the crystal's structure and ground state.", "In our tests on oxides, the gap in r²SCAN with a U missed measured ones by 0.5 eV on average, and was about as often too wide as too narrow.", "r²SCAN+U can choose the wrong magnetic order, or give one to a crystal that really has none."], "caution": "Some of these results are doubtful; see the notes after them.", "values": {"neel_temperature_K": null, "mean_field_temperature_K": 44, "curie_weiss_temperature_K": -47, "model_keeps_the_order": null, "magnon_bandwidth_meV": null, "mean_spins_with_what_they_induce_μB": {"Fe1": 5.0, "Fe2": 5.0}, "chief_couplings": [{"pair": "Fe1–Fe1", "distance_Å": 5.4, "neighbours": 2, "spins": "opposed", "J_meV": -4.5}, {"pair": "Fe1–Fe1", "distance_Å": 7.11, "neighbours": 2, "spins": "parallel", "J_meV": -0.01}, {"pair": "Fe1–Fe1", "distance_Å": 7.18, "neighbours": 2, "spins": "opposed", "J_meV": -0.04}, {"pair": "Fe2–Fe2", "distance_Å": 5.4, "neighbours": 2, "spins": "opposed", "J_meV": -5.64}, {"pair": "Fe2–Fe2", "distance_Å": 7.11, "neighbours": 2, "spins": "parallel", "J_meV": -0.03}, {"pair": "Fe2–Fe2", "distance_Å": 8.93, "neighbours": 4, "spins": "opposed", "J_meV": -0.04}, {"pair": "Fe1–Fe2", "distance_Å": 5.67, "neighbours": 4, "spins": "half opposed", "J_meV": -0.22}, {"pair": "Fe1–Fe2", "distance_Å": 5.79, "neighbours": 4, "spins": "half opposed", "J_meV": -0.25}]}, "structure": {"cell": {"a": 7.109, "b": 5.403, "c": 7.184, "beta": 91.5}, "sites": [["Sr", "1a", 0, 0, 0], ["Fe", "1c", 0, 0, 0.5], ["Fe", "1e", 0.5, 0.5, 0], ["Se", "2m", 0.4114, 0, 0.7789], ["Se", "2n", 0.2066, 0.5, 0.3909], ["O", "2m", 0.269, 0, 0.5873], ["O", "2n", 0.3942, 0.5, 0.254], ["O", "4o", 0.0727, 0.2567, 0.3063], ["O", "4o", 0.3173, 0.234, 0.9103]], "relaxed_in": "r²SCAN+U (U = 2.5 eV on Fe)", "starting_structure": "a calculated one from the Materials Project"}, "ground_state": {"method": "r²SCAN+U", "program": "dft", "energy_above_hull_meV_per_atom": 5, "magnetic_order": "antiferromagnetic"}, "notes_on_the_results": {"notes": ["They are fitted to E = −Σ J e·e over pairs of unit vectors, so a positive J favours parallel spins. There are 12 couplings, out to 9.0 Å, which take in those of longer bonds. Of the couplings, 4 are too small to tell from none, and taken as none. The fit misses the energies by 0.01 meV per spin, where those energies span 11 meV per spin.", "All of one atom's couplings add up to: Fe1 +9.05, Fe2 +11.4 meV. In such a sum each counts as positive where it favours this order. In the model, parallel spins lie 11 meV per spin above this order, with the structure held.", "Cooled in UppASD, the model ends in a spiral or canted state, 0.01 meV per spin below this order. That gain is 0.3% of the cooled state's energy. In that state the Fe1–Fe2 pairs at 5.79 Å that are opposed in this order have a mean cosine of 0.00, and the Fe1–Fe2 pairs at 5.79 Å that are parallel in this order have a mean cosine of 0.00. The gain is under twice what the fit misses its own energies by, so it doesn't show which state is really lower.", "In a classical Monte Carlo (UppASD) the cooled state orders at 4.7 K, against 44 K in mean field. Since that state isn't the collinear order that was calculated, only the mean-field figure, which is nearly the same for both, is given as a value. Its couplings of over a twentieth of the strongest join the spins only into chains. The Monte Carlo's figure then rests on what little holds the order together, and on the shape of the sample that was simulated, so it isn't given as a value. Whether and where the real crystal orders would also depend on quantum fluctuations and on the anisotropy, which is left out."]}, "run_times": {"this_property": ["r²SCAN+U single point, 23 runs (38 atoms, 24 k-points, spin-polarised): 14 to 29 s each on 16 vCPUs (AMD EPYC), summing to 7.4 min.", "r²SCAN+U single point, 2 runs (19 atoms, 48 k-points, spin-polarised): 23 to 24 s each on 4 vCPUs (AMD EPYC).", "UppASD, classical Heisenberg Monte Carlo temperature scan with the model's ground state (4 spins and 30 couplings per cell, supercells of some thousands of spins): 33 s on 16 vCPUs (AMD EPYC).", "Together these used 2.2 vCPU-hours."]}}